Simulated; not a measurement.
{"formula": "La2Ti3VO10", "space_group": "C222", "property": "electric field gradients and quadrupole couplings", "method": {"name": "r²SCAN+U (U = 1.4 eV on Ti and 1 eV on V)", "program": "dft", "known_error": "In our tests on 74 crystals, none a known magnet or with a U, 83 quadrupole couplings lay typically 10% from the measured ones, but small ones can be far off, and in four salts with nearly degenerate d orbitals Fe's Mössbauer splittings were mostly 1.6 to 3 times too large."}, "notes": ["The gradients are for atoms at rest. Vzz is the tensor's principal value of largest size. A coupling is the size of eQVzz/h, for the isotope's tabulated quadrupole moment Q (Stone, IAEA, INDC(NDS)-0833, 2021). A site's number counts its element's sites in the structure's order.", "The gradients are those of the magnetic state, whose order, uneven filling of the orbitals or slight distortion can give a site a gradient or an asymmetry that the structure's symmetry forbids. Where it makes a site's atoms differ, the largest is given. An NQR line leaves out the hyperfine field of that order, which would split it.", "The remaining notes are on the crystal's structure and ground state.", "r²SCAN+U can choose the wrong magnetic order, or give one to a crystal that really has none.", "With a U, an order of the d orbitals can distort a crystal far more than it really does."], "caution": "Some of these results are doubtful; see the notes after them.", "structure": {"cell": {"a": 5.569, "b": 24.585, "c": 5.551}, "sites": [["La", "8l", 0.2499, 0.1646, 0.7521], ["Ti", "4k", 0.25, 0.25, 0.2479], ["Ti", "8l", 0.243, 0.0858, 0.2506], ["V", "2a", 0, 0, 0], ["V", "2c", 0.5, 0, 0.5], ["O", "4g", 0, 0.0871, 0], ["O", "4g", 0, 0.2595, 0], ["O", "4g", 0, 0.3931, 0], ["O", "4h", 0, 0.099, 0.5], ["O", "4h", 0, 0.2624, 0.5], ["O", "4h", 0, 0.406, 0.5], ["O", "8l", 0.1965, 0.1726, 0.2391], ["O", "8l", 0.2431, 0.488, 0.2533]], "relaxed_in": "r²SCAN+U (U = 1.4 eV on Ti and 1 eV on V)", "starting_structure": "a calculated one from the Alexandria database"}, "values": {"sites": {"La": {"Vzz_1e21_V_per_m2": -9.27, "asymmetry": 0.26, "isotope": "139La", "quadrupole_coupling_size_MHz": 46.2, "highest_NQR_line_MHz": 9.83}, "Ti1": {"Vzz_1e21_V_per_m2": -1.88, "asymmetry": 0.32, "isotope": "49Ti", "quadrupole_coupling_size_MHz": 11.2, "highest_NQR_line_MHz": 2.38}, "Ti2": {"Vzz_1e21_V_per_m2": -1.26, "asymmetry": 0.83, "isotope": "49Ti", "quadrupole_coupling_size_MHz": 7.5, "highest_NQR_line_MHz": 1.49}, "V1": {"Vzz_1e21_V_per_m2": 2.98, "asymmetry": 0.09, "Vzz_axis": "along b (towards a neighbouring O)", "isotope": "51V", "quadrupole_coupling_size_MHz": 3.74, "highest_NQR_line_MHz": 0.801}, "V2": {"Vzz_1e21_V_per_m2": 3.16, "asymmetry": 0.13, "Vzz_axis": "along b", "isotope": "51V", "quadrupole_coupling_size_MHz": 3.98, "highest_NQR_line_MHz": 0.851}, "O1": {"Vzz_1e21_V_per_m2": -1.74, "asymmetry": 0.66, "isotope": "17O", "quadrupole_coupling_size_MHz": 1.08, "highest_NQR_line_MHz": 0.302}, "O2": {"Vzz_1e21_V_per_m2": -0.96, "asymmetry": 0.57, "isotope": "17O", "quadrupole_coupling_size_MHz": 0.596, "highest_NQR_line_MHz": 0.169}, "O3": {"Vzz_1e21_V_per_m2": 3.06, "asymmetry": 0.49, "isotope": "17O", "quadrupole_coupling_size_MHz": 1.9, "highest_NQR_line_MHz": 0.545}, "O4": {"Vzz_1e21_V_per_m2": -3.25, "asymmetry": 0.84, "isotope": "17O", "quadrupole_coupling_size_MHz": 2.01, "highest_NQR_line_MHz": 0.545}, "O5": {"Vzz_1e21_V_per_m2": 0.63, "asymmetry": 0.11, "isotope": "17O", "quadrupole_coupling_size_MHz": 0.392, "highest_NQR_line_MHz": 0.117}, "O6": {"Vzz_1e21_V_per_m2": -3.2, "asymmetry": 0.95, "isotope": "17O", "quadrupole_coupling_size_MHz": 1.98, "highest_NQR_line_MHz": 0.529}, "O7": {"Vzz_1e21_V_per_m2": -1.15, "asymmetry": 0.36, "isotope": "17O", "quadrupole_coupling_size_MHz": 0.711, "highest_NQR_line_MHz": 0.208}, "O8": {"Vzz_1e21_V_per_m2": 2.58, "asymmetry": 0.12, "isotope": "17O", "quadrupole_coupling_size_MHz": 1.59, "highest_NQR_line_MHz": 0.477}}}, "ground_state": {"method": "r²SCAN+U", "program": "dft", "energy_above_hull_meV_per_atom": 68, "magnetic_order": "ferromagnetic", "kind_of_order_is_decided_in_this_method": false}, "notes_on_the_results": {"notes": ["By Löwdin's projections, V1's d orbitals hold 3.47 electrons, and dxy + dx²−y² − (dxz + dyz)/2 − dz² is −0.06, with z along the axis of Vzz; V2's d orbitals hold 3.34 electrons, and dxy + dx²−y² − (dxz + dyz)/2 − dz² is −0.44, with z along the axis of Vzz. These counts move charge from anions to cations, so they compare only between sites with like neighbours, and to about 0.03 electron. A positive imbalance makes Vzz more positive, but uneven p orbitals, which aren't counted, often outweigh it.", "At La, Ti1, Ti2, O1, O2, O3, O4, O5, O6, O7 and O8, a coarser mesh of k-points may change the gradient by up to a quarter, or by 0.04 × 10²¹ V/m² where it is small.", "Where the asymmetry is near 1, Vzz's sign and axis say little.", "The remaining notes are on the crystal's structure and ground state.", "The crystal's relaxation began in space group I-4m2 with 16 atoms in the primitive cell, and didn't keep that symmetry.", "The magnetic order is undecided, since an order that lay near or below parallel spins in rougher runs has no final run on this structure.", "The electrons with a U may settle in several states, and this is the lowest that a search found in this cell.", "The crystal comes out as a metal with its U, which suits insulators: a U favours moments, and an order of charges or orbitals that would open a gap can be missed."]}, "run_times": {"this_property": ["r²SCAN+U single point with electric field gradients, 2 runs (32 atoms, spin-polarised): 2.8 min (144 k-points) and 3.0 min (270 k-points) on 16 vCPUs (AMD EPYC).", "r²SCAN+U single point (32 atoms, 256 k-points, spin-polarised): 4.4 min on 16 vCPUs (AMD EPYC).", "Together these used 2.7 vCPU-hours."]}}